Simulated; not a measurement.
{"formula": "NaVN2", "space_group": "I-42d", "property": "effective masses", "method": {"name": "r²SCAN without spin–orbit coupling or phonons, as the bare bands' conductivity masses, averaged over each edge's carriers at 300 K", "program": "The DFT code and BoltzTraP2 26.3.1", "known_error": "In our tests against HSE06 with spin–orbit coupling, r²SCAN's mean masses were 8% off for the electrons of 12 semiconductors and 13% off for the holes of nine, which were mostly too light."}, "notes": ["A carrier's mass is the harmonic mean over directions.", "The distance to the next band is the least at one k-point, among the states within 0.1 eV of the edge.", "Coordinates of k are in the reciprocal axes of the conventional cell.", "The remaining notes are on the crystal's structure and ground state.", "The crystal lies 11 meV per atom above another structure of this formula, one from our own calculations in space group Pna2_1.", "The gap in r²SCAN is typically 20 to 30% too narrow, by our tests."], "values": {"electron_mass_mₑ": 1.1, "electron_masses_by_direction_mₑ": {"in the ab plane": 1.4, "along c": 0.8}, "electron_density_of_states_mass_mₑ": 1.7, "effective_density_of_conduction_states_at_300_K_per_cm3": 5.6e+19, "conduction_bottom_at": "near k = (0, 0, 0.5)", "distance_to_the_next_conduction_band_eV": 0.34, "hole_mass_mₑ": 1.9, "hole_masses_by_direction_mₑ": {"in the ab plane": 1.7, "along c": 2.8}, "hole_density_of_states_mass_mₑ": 4.7, "effective_density_of_valence_states_at_300_K_per_cm3": 2.6e+20, "valence_top_at": "Γ", "distance_to_the_next_valence_band_eV": 0.0}, "structure": {"cell": {"a": 5.138, "c": 8.147}, "sites": [["Na", "4a", 0, 0, 0], ["V", "4b", 0, 0, 0.5], ["N", "8d", 0.3568, 0.25, 0.125]], "relaxed_in": "r²SCAN", "starting_structure": "a calculated one from the Alexandria database"}, "ground_state": {"method": "r²SCAN", "program": "dft", "energy_above_hull_meV_per_atom": 11, "magnetic_order": "none"}, "notes_on_the_results": {"notes": ["Two bands meet at the valence top, to within 5 meV."]}, "run_times": {"this_property": ["r²SCAN single point with band energies, 3 runs (8 atoms, 5×5×5 k-mesh): from 4 s (bands at 59 k-points) to 8 s (bands at 250 k-points) on 4 vCPUs (AMD EPYC), summing to 16 s.", "r²SCAN single point with band energies, 3 runs (8 atoms, 5×5×5 k-mesh): from 6 s (bands at 282 k-points) to 9 s (bands at 320 k-points) on 16 vCPUs (AMD EPYC), summing to 23 s.", "BoltzTraP2, band interpolation and Boltzmann transport (8 atoms, 5 bands, 583 irreducible k-points): 28 s on 4 vCPUs (Intel Xeon).", "Together these used 9.1 vCPU-minutes."]}}